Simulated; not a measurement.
{"formula": "SrMg3SnN4", "space_group": "Cm", "property": "effective masses", "method": {"name": "r²SCAN without spin–orbit coupling or phonons, as the bare bands' conductivity masses, averaged over each edge's carriers at 300 K", "program": "The DFT code and BoltzTraP2 26.3.1", "known_error": "In our tests against HSE06 with spin–orbit coupling, r²SCAN's mean masses were 8% off for the electrons of 12 semiconductors and 13% off for the holes of nine, which were mostly too light."}, "notes": ["A carrier's mass is the harmonic mean over directions.", "The distance to the next band is the least at one k-point, among the states within 0.1 eV of the edge.", "Coordinates of k are in the reciprocal axes of the conventional cell.", "The remaining notes are on the crystal's structure and ground state.", "The gap in r²SCAN is typically 20 to 30% too narrow, by our tests."], "structure": {"cell": {"a": 12.083, "b": 3.453, "c": 8.53, "beta": 134.4}, "sites": [["Sr", "2a", 0, 0, 0], ["Mg", "2a", 0.176, 0, 0.8396], ["Mg", "2a", 0.3687, 0, 0.5541], ["Mg", "2a", 0.8035, 0, 0.1846], ["Sn", "2a", 0.6291, 0, 0.458], ["N", "2a", 0.2334, 0, 0.6591], ["N", "2a", 0.3999, 0, 0.1829], ["N", "2a", 0.5886, 0, 0.8559], ["N", "2a", 0.7475, 0, 0.3628]], "relaxed_in": "r²SCAN", "starting_structure": "a calculated one, made by putting other elements into a structure from the Materials Project or the Crystallography Open Database and relaxing it with the learned potential PET-OMat"}, "values": {"electron_mass_mₑ": 0.23, "electron_masses_by_direction_mₑ": {"along b": 0.21, "at 13° from the normal to the ab plane": 0.22, "at 13° from a": 0.26}, "electron_density_of_states_mass_mₑ": 0.22, "effective_density_of_conduction_states_at_300_K_per_cm3": 2.6e+18, "conduction_bottom_at": "Γ", "distance_to_the_next_conduction_band_eV": 2.5, "hole_mass_mₑ": 1.6, "hole_masses_by_direction_mₑ": {"along b": 0.57, "at 6° from a": 6.7, "at 6° from the normal to the ab plane": 42}, "hole_density_of_states_mass_mₑ": 3.9, "effective_density_of_valence_states_at_300_K_per_cm3": 2e+20, "valence_top_at": "zone-boundary point k = (0, 0, 0.5)", "distance_to_the_next_valence_band_eV": 0.07}, "ground_state": {"method": "r²SCAN", "program": "dft", "energy_above_hull_meV_per_atom": 34, "magnetic_order": "none"}, "notes_on_the_results": {"notes": ["The remaining notes are on the crystal's structure and ground state.", "The crystal lies 34 meV per atom above another structure of this formula, one built by analogy with a form of SrMg₃SiN₄, in space group I4_1/a."]}, "run_times": {"this_property": ["r²SCAN single point with band energies (9 atoms, 81 k-points, bands at 119 k-points): 18 s on 4 vCPUs (AMD EPYC).", "r²SCAN single point with band energies, 4 runs (9 atoms, 81 k-points): from 7 s (bands at 290 k-points) to 11 s (bands at 320 k-points) on 16 vCPUs (AMD EPYC), summing to 33 s.", "BoltzTraP2, band interpolation and Boltzmann transport (9 atoms, 4 bands, 630 irreducible k-points): 7 s on 4 vCPUs (AMD EPYC).", "Together these used 10 vCPU-minutes."]}}